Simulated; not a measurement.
{"material": "HfO2 with Te on 12.5% of the cation sites, stress-free", "series": ["HfO2 with 4 X on cation sites, in a cell of 32 formula units, stress-free: the element X changes", "Fluorite oxides with 4 Te on cation sites, in a cell of 32 formula units, stress-free: the host changes", "HfO2 with n Te on cation sites, in a cell of 32 formula units, stress-free: the number n changes"], "method": "Plane-wave PAW DFT in our DFT code, with static nuclei, in a neutral periodic cell of 32 formula units, Hf28Te4O64. Structures were searched with the learned potential PET-MAD, which also proposed the steps, and relaxed on r²SCAN+rVV10's forces at the k-point (¼, ¼, ¼). Values in r²SCAN, PBEsol and LDA are each relaxed again in that functional, on its own lattice, and HSE06's are single points on the r²SCAN+rVV10 structures. Energies, gaps and charges are taken on four k-points that include Γ, after a search for lower electronic states, which also tries spin in the main method, and in the others if the gap is narrow. A gap is between the last filled and the first empty level there, a defect's included. The smooth cutoff is centred at 570 eV, or 510 eV in HSE06. The cell's edges are free and its angles held, but for the monoclinic phase's own. The polar phase's long axis is a, its polar and spacer layers alternate along b, and its polar axis is c. Space groups are those of the pure oxides. Each phase was tested for a plateau by relaxing its atoms further, towards 0.001 eV/Å, and then its cell if they moved, and any fall of over 0.5 meV per formula unit was kept. The cations are in one fixed quasi-random arrangement. Coordinations are Hoppe's effective ones, with their weighted bond lengths. The search for the tetragonal phase leans against forms in which Hf and Zr lose their eighth bond, and of two searches for a sevenfold phase, one that keeps it whole is preferred to one that half collapses. Two cells' levels are lined up by the mean electrostatic potential at their O atoms. There is no vibrational, surface or interface energy.", "known_errors": ["The checks against measurements give mean differences, for r²SCAN+rVV10 unless another method is named. Our marks were set beforehand. A value's is in brackets, and changes between compositions or stresses have to be within 50% of their size, with 80% going the right way.", "The polar phase's lattice constants, against measured ones of HfO2 with Ce, Y or Zr and of ZrO2: 0.6% off on 16 values (mark 1%). This met our marks.", "The HSE06 gap, against a film of Hf0.5Zr0.5O2: 6% too high on 1 value (mark 10%). This met our marks.", "The tetragonal phase's energy over the monoclinic's at 0 K, against the heats of that change in hot HfO2 and ZrO2: 28% too high on 2 values (mark 30%); the change is 98% off. This missed our marks.", "Whether the dopants with which one lab found a high remanent polarisation (Y, La, Sr, Ba, Nd, Sm and Er) favour polar over monoclinic HfO2, at 6.25%, more than those with a low one (Al, Ga, In, Mg, Co and Ni): 42 of 42 pairs go the right way. This met our marks. The order within either group wasn't tested.", "Which way HfO2's phases move with more Y, Sr, Ba, Mg or Ce, against experiment: 5 of 6 go the right way. This met our marks. The wrong one is Mg's.", "Other dopants weren't checked, nor the effects of vacancies or strain.", "VASP's r²SCAN+rVV10 differs by 6% on 23 energies (of 36 meV per formula unit on average).", "In undoped crystals, on 33 energies (of 47 meV per formula unit on average), the differences from the RPA are 6% for r²SCAN+rVV10, 33% for r²SCAN, 13% for PBEsol, 35% for LDA and 50% for HSE06.", "A doped cell's stress-free phases are searched twice, the second time harder. So a lower form may remain.", "Another quasi-random arrangement of the dopants changed 84 energies between phases by 24% on average, and 28 meV per formula unit at most."], "doubts": ["Some of these results are doubtful; see the notes after them."], "energy_over_the_polar_phase_meV_per_formula_unit": {"monoclinic (P2₁/c)": {"r²SCAN+rVV10": -40.4, "r²SCAN": -60.0, "PBEsol": -59.4, "LDA": -47.8, "HSE06": -73.6, "methods_agree_on_the_sign": "yes"}, "antipolar orthorhombic (Pbca)": {"r²SCAN+rVV10": 8.6, "r²SCAN": 10.8, "PBEsol": 2.6, "LDA": 0.4, "HSE06": 12.3, "methods_agree_on_the_sign": "too close to tell"}, "tetragonal (P4₂/nmc)": {"r²SCAN+rVV10": 75.1, "r²SCAN": 64.6, "PBEsol": 69.7, "LDA": 75.2, "HSE06": 58.1, "methods_agree_on_the_sign": "yes"}, "non-polar orthorhombic (Pbcn)": {"r²SCAN+rVV10": 72.8, "r²SCAN": 34.4, "PBEsol": 68.3, "HSE06": 13.9, "methods_agree_on_the_sign": "yes among these, but there is no value in LDA"}}, "lowest_of_these": {"r²SCAN+rVV10": "monoclinic", "r²SCAN": "monoclinic", "PBEsol": "monoclinic", "LDA": "monoclinic", "HSE06": "monoclinic"}, "r²SCAN+rVV10_over_the_polar_phase_in_two_other_quasi_random_arrangements_searched_once_meV_per_formula_unit": [{"monoclinic": -29.5, "antipolar": 7.7, "tetragonal": 73.4, "Pbcn": 69.8}, {"monoclinic": -46.8, "antipolar": 4.1, "tetragonal": 65.5, "Pbcn": 64.7}], "changes": {"from": "HfO2, stress-free", "the monoclinic (P2₁/c) phase's energy over the polar phase's, in meV per formula unit": {"r²SCAN+rVV10": 3.8, "r²SCAN": 1.7, "PBEsol": 1.4, "LDA": 1.8, "HSE06": -4.3, "methods_agree_on_the_sign": "no"}, "the antipolar orthorhombic (Pbca) phase's energy over the polar phase's, in meV per formula unit": {"r²SCAN+rVV10": 28.4, "r²SCAN": 26.8, "PBEsol": 19.3, "LDA": 19.0, "HSE06": 25.7, "methods_agree_on_the_sign": "yes"}, "the tetragonal (P4₂/nmc) phase's energy over the polar phase's, in meV per formula unit": {"r²SCAN+rVV10": -6.2, "r²SCAN": -18.1, "PBEsol": -5.6, "LDA": 6.9, "HSE06": -19.1, "methods_agree_on_the_sign": "no"}, "the non-polar orthorhombic (Pbcn) phase's energy over the polar phase's, in meV per formula unit": {"r²SCAN+rVV10": 6.9, "r²SCAN": 14.0, "PBEsol": 5.7, "HSE06": 18.0, "methods_agree_on_the_sign": "yes among these, but there is no value in LDA"}, "the polar phase's gap, in eV": {"r²SCAN+rVV10": -1.29, "r²SCAN": -1.25, "PBEsol": -1.09, "LDA": -1.12, "HSE06": -1.58, "methods_agree_on_the_sign": "yes"}, "the polar phase's last filled and first empty levels, in eV": {"HSE06": [1.43, -0.16]}}, "phases": {"polar orthorhombic (Pca2₁)": {"search": "PET-MAD relaxed 51 starts, of which 51 kept this phase, and r²SCAN+rVV10 refined 2.", "r²SCAN+rVV10": {"a_b_c_A": [5.289, 5.051, 5.058], "volume_per_cation_site_A3": 33.78, "by_element": {"Te": {"coordination": 4.7, "bond_A": 2.071, "bader_charge_e": 2.48}, "Hf": {"coordination": 6.8, "bond_A": 2.135, "bader_charge_e": 2.73}, "O": {"coordination": 3.3, "bond_A": 2.128, "bader_charge_e": -1.35}}, "mean_anion_shifts_from_fluorite_A": {"tetragonal_along_a": 0.359, "polar_along_c": 0.265, "antipolar_along_c": 0.313}, "rms_shift_from_the_pure_phase_A": 0.13}, "r²SCAN": {"a_b_c_A": [5.305, 5.065, 5.075]}, "PBEsol": {"a_b_c_A": [5.281, 5.052, 5.06]}, "LDA": {"a_b_c_A": [5.234, 5.012, 5.015]}, "gap_eV": {"r²SCAN+rVV10": 3.69, "r²SCAN": 3.73, "PBEsol": 3.29, "LDA": 3.25, "HSE06": 4.56}}, "monoclinic (P2₁/c)": {"search": "PET-MAD relaxed 51 starts, of which 51 kept this phase, and r²SCAN+rVV10 refined 2.", "r²SCAN+rVV10": {"a_b_c_A": [5.346, 5.142, 5.178], "angles_deg": [90.0, 90.0, 99.1], "volume_per_cation_site_A3": 35.13, "by_element": {"Te": {"coordination": 4.3, "bond_A": 2.046, "bader_charge_e": 2.49}, "Hf": {"coordination": 6.8, "bond_A": 2.131, "bader_charge_e": 2.73}, "O": {"coordination": 3.3, "bond_A": 2.126, "bader_charge_e": -1.35}}}, "r²SCAN": {"a_b_c_A": [5.366, 5.161, 5.184], "angles_deg": [90.0, 90.0, 99.2]}, "PBEsol": {"a_b_c_A": [5.341, 5.142, 5.179], "angles_deg": [90.0, 90.0, 99.4]}, "LDA": {"a_b_c_A": [5.292, 5.097, 5.14], "angles_deg": [90.0, 90.0, 99.5]}, "gap_eV": {"r²SCAN+rVV10": 3.4, "r²SCAN": 3.46, "PBEsol": 3.06, "LDA": 2.99, "HSE06": 4.27}, "last_filled_and_first_empty_levels'_shifts_from_the_polar_phase_eV": {"HSE06": [0.1, -0.19]}}, "antipolar orthorhombic (Pbca)": {"search": "PET-MAD relaxed 51 starts, of which 51 kept this phase, and r²SCAN+rVV10 refined 2.", "r²SCAN+rVV10": {"a_b_c_A": [5.26, 5.036, 5.082], "volume_per_cation_site_A3": 33.65, "by_element": {"Te": {"coordination": 4.9, "bond_A": 2.098, "bader_charge_e": 2.48}, "Hf": {"coordination": 6.9, "bond_A": 2.139, "bader_charge_e": 2.73}, "O": {"coordination": 3.3, "bond_A": 2.134, "bader_charge_e": -1.35}}}, "r²SCAN": {"a_b_c_A": [5.271, 5.054, 5.097]}, "PBEsol": {"a_b_c_A": [5.254, 5.03, 5.082]}, "LDA": {"a_b_c_A": [5.211, 4.987, 5.038]}, "gap_eV": {"r²SCAN+rVV10": 3.48, "r²SCAN": 3.53, "PBEsol": 3.12, "LDA": 3.08, "HSE06": 4.34}, "last_filled_and_first_empty_levels'_shifts_from_the_polar_phase_eV": {"HSE06": [0.06, -0.16]}}, "tetragonal (P4₂/nmc)": {"search": "PET-MAD relaxed 51 starts, of which 44 kept this phase, and r²SCAN+rVV10 refined 11.", "r²SCAN+rVV10": {"a_b_c_A": [5.26, 5.141, 5.096], "volume_per_cation_site_A3": 34.44, "by_element": {"Te": {"coordination": 4.0, "bond_A": 2.02, "bader_charge_e": 2.48}, "Hf": {"coordination": 6.4, "bond_A": 2.123, "bader_charge_e": 2.73}, "O": {"coordination": 3.1, "bond_A": 2.115, "bader_charge_e": -1.35}}, "rms_shift_from_the_pure_phase_A": 0.33, "share_of_Hf_and_Zr_with_eight_bonds_of_those_that_vacancies_allow": 0.29}, "r²SCAN": {"a_b_c_A": [5.301, 5.165, 5.105]}, "PBEsol": {"a_b_c_A": [5.253, 5.127, 5.1]}, "LDA": {"a_b_c_A": [5.183, 5.083, 5.056]}, "gap_eV": {"r²SCAN+rVV10": 3.99, "r²SCAN": 3.99, "PBEsol": 3.44, "LDA": 3.44, "HSE06": 4.9}, "last_filled_and_first_empty_levels'_shifts_from_the_polar_phase_eV": {"HSE06": [-0.43, -0.09]}}, "non-polar orthorhombic (Pbcn)": {"search": "PET-MAD relaxed 51 starts, of which 51 kept this phase, and r²SCAN+rVV10 refined 4.", "r²SCAN+rVV10": {"a_b_c_A": [5.628, 4.986, 5.21], "volume_per_cation_site_A3": 36.55, "by_element": {"Te": {"coordination": 4.9, "bond_A": 2.073, "bader_charge_e": 2.49}, "Hf": {"coordination": 5.9, "bond_A": 2.09, "bader_charge_e": 2.74}, "O": {"coordination": 2.9, "bond_A": 2.089, "bader_charge_e": -1.35}}}, "r²SCAN": {"a_b_c_A": [5.677, 4.98, 5.236]}, "PBEsol": {"a_b_c_A": [5.635, 4.986, 5.209]}, "gap_eV": {"r²SCAN+rVV10": 3.89, "r²SCAN": 3.91, "PBEsol": 3.44, "HSE06": 4.76}, "last_filled_and_first_empty_levels'_shifts_from_the_polar_phase_eV": {"HSE06": [-0.3, -0.09]}}}, "r²SCAN+rVV10_structure_of_the_polar_phase": {"cell_A": [[10.578, 0.0, 0.0], [0.0, 10.102, 0.0], [0.0, 0.0, 10.117]], "fractional_positions": {"Te": "0.0215 0.9923 0.0091; 0.2291 0.4945 0.2551; 0.5191 0.4971 0.5122; 0.4748 0.7600 0.7525", "Hf": "0.0172 0.0083 0.4969; 0.9803 0.2390 0.2484; 0.9826 0.2421 0.7514; 0.0162 0.5147 0.9980; 0.0114 0.5096 0.5008; 0.9788 0.7361 0.2486; 0.9866 0.7428 0.7460; 0.2394 0.0135 0.2504; 0.2305 0.0171 0.7500; 0.2663 0.2437 0.9966; 0.2663 0.2360 0.5023; 0.2311 0.5077 0.7465; 0.2647 0.7357 0.0040; 0.2638 0.7370 0.4940; 0.5191 0.0141 0.0018; 0.5175 0.0103 0.4980; 0.4903 0.2425 0.2504; 0.4799 0.2363 0.7519; 0.5180 0.5133 0.9927; 0.4865 0.7421 0.2503; 0.7340 0.0084 0.2497; 0.7354 0.0129 0.7497; 0.7656 0.2456 0.9998; 0.7697 0.2395 0.4991; 0.7315 0.5125 0.2481; 0.7418 0.5117 0.7507; 0.7633 0.7413 0.9989; 0.7679 0.7424 0.4959", "O": "0.1376 0.1467 0.1248; 0.1176 0.1456 0.3728; 0.1318 0.1420 0.6191; 0.1334 0.1656 0.8622; 0.0603 0.4119 0.1832; 0.1879 0.4102 0.4264; 0.0676 0.4088 0.6766; 0.1868 0.4189 0.9429; 0.1149 0.6676 0.1127; 0.1106 0.6415 0.3742; 0.1289 0.6485 0.6215; 0.1171 0.6432 0.8678; 0.0629 0.9159 0.1823; 0.1834 0.9095 0.4256; 0.0668 0.9139 0.6826; 0.1857 0.9124 0.9335; 0.3880 0.1114 0.1244; 0.3690 0.1044 0.3756; 0.3800 0.1016 0.6246; 0.3692 0.1032 0.8757; 0.3140 0.3282 0.1978; 0.4380 0.3278 0.4446; 0.3122 0.3310 0.6858; 0.4326 0.3414 0.9306; 0.3980 0.6240 0.1090; 0.3578 0.6212 0.3589; 0.3589 0.5824 0.6095; 0.3645 0.6071 0.8687; 0.3172 0.8490 0.1729; 0.4349 0.8411 0.4360; 0.3116 0.8383 0.6837; 0.4341 0.8446 0.9208; 0.6334 0.1470 0.1249; 0.6185 0.1443 0.3733; 0.6328 0.1491 0.6247; 0.6121 0.1466 0.8770; 0.5623 0.4131 0.1790; 0.6844 0.4063 0.4268; 0.5621 0.4105 0.6812; 0.6831 0.4106 0.9256; 0.6359 0.6419 0.1183; 0.6353 0.6673 0.3595; 0.6536 0.6271 0.6130; 0.6228 0.6473 0.8724; 0.5673 0.9128 0.1802; 0.6864 0.9179 0.4390; 0.5601 0.9251 0.6900; 0.6869 0.9144 0.9328; 0.8765 0.1060 0.1267; 0.8687 0.1044 0.3738; 0.8849 0.1061 0.6219; 0.8532 0.1240 0.8642; 0.8157 0.3408 0.1808; 0.9361 0.3380 0.4287; 0.8184 0.3454 0.6726; 0.9343 0.3456 0.9286; 0.8783 0.6026 0.1246; 0.8690 0.6013 0.3746; 0.8901 0.6095 0.6247; 0.8692 0.6088 0.8734; 0.8162 0.8398 0.1812; 0.9352 0.8394 0.4297; 0.8152 0.8414 0.6857; 0.9391 0.8301 0.9404"}}, "notes_on_the_results": {"doubts": ["The cell that is listed as tetragonal is so only on average. It has distorted with the cell's own period, and only 29% of the Hf and Zr that could have eight bonds keep them. An undistorted tetragonal phase would lie higher.", "In LDA, the Pbcn phase relaxed to a structure nearer to the polar phase. It ended 0.10 Å rms from the pure polar phase, with 0 atoms over 0.7 Å from its sites, and 3% of the way to another variant of it."]}, "run_times": ["one phase's search with PET-MAD, and its r²SCAN+rVV10 relaxations in our DFT code, 20 runs (96 atoms): 166 to 1,237 s each on 8 vCPUs (AMD EPYC, Intel Xeon).", "tighter r²SCAN+rVV10 relaxations of the phases in our DFT code, 15 runs (96 atoms): 92 to 194 s each on 8 vCPUs (AMD EPYC, Intel Xeon).", "r²SCAN+rVV10 single points in our DFT code, with a search for lower electronic states and Bader charges (96 atoms): 1,213 s on 16 vCPUs (AMD EPYC).", "the phases, bands and saddle relaxed again in r²SCAN, in our DFT code, with steps from PET-MAD (96 atoms): 3,156 s on 8 vCPUs (AMD EPYC).", "tighter r²SCAN relaxations of the phases in our DFT code (96 atoms): 437 s on 8 vCPUs (Intel Xeon).", "r²SCAN single points in our DFT code, with a search for lower electronic states (96 atoms): 452 s on 16 vCPUs (AMD EPYC).", "the phases, bands and saddle relaxed again in PBEsol, in our DFT code, with steps from PET-MAD (96 atoms): 2,707 s on 8 vCPUs (AMD EPYC).", "tighter PBEsol relaxations of the phases in our DFT code (96 atoms): 203 s on 8 vCPUs (AMD EPYC).", "PBEsol single points in our DFT code, with a search for lower electronic states (96 atoms): 151 s on 16 vCPUs (AMD EPYC).", "the phases, bands and saddle relaxed again in LDA, in our DFT code, with steps from PET-MAD (96 atoms): 2,768 s on 8 vCPUs (AMD EPYC).", "tighter LDA relaxations of the phases in our DFT code (96 atoms): 162 s on 8 vCPUs (AMD EPYC).", "LDA single points in our DFT code, with a search for lower electronic states (96 atoms): 123 s on 16 vCPUs (AMD EPYC).", "HSE06 single points in our DFT code, with a search for lower electronic states (96 atoms): 88 s on one H200.", "r²SCAN+rVV10 single points in our DFT code, with a search for lower electronic states, 2 runs (96 atoms): 217 to 227 s each on 16 vCPUs (AMD EPYC).", "HSE06 single points in our DFT code, with a search for lower electronic states (96 atoms): 80 s on one H100."]}